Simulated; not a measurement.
{"formula": "Hf2WB6", "space_group": "P6/mmm", "property": "magnetic ground state among collinear orders", "method": {"name": "r²SCAN", "program": "dft", "known_error": "On metals with no moment on V to Ni or in an f shell in our tests, it told rightly whether a magnet has a net moment or is an antiferromagnet in 4 of 7, gave moments to 7 of 18 that have no magnetic order, and made weak magnets' moments several times too large. Its competing phases and elements may have used any of our builds. Put on one zero, their energies agreed within 0.13 meV per atom in nine of ten, but about one magnetic run in fifty ended in another state."}, "notes": ["The moments are spins alone, and a site's is that within a sphere whose radius is about 0.4 of its atom's shortest bond.", "The values with spin–orbit coupling rest on a further run, with no atom moved and the spins started along c. All the others leave it out.", "The magnetic orders were compared without spin–orbit coupling, which is strong on W, and can change which is lowest."], "caution": "Some of these results are doubtful; see the notes after them.", "values": {"magnetic_order": "ferromagnetic", "kind_of_order_is_decided_in_this_method": false, "net_moment_μB_per_formula_unit": 0.47, "magnetisation_T": 0.065, "site_moments_μB": {"W": 0.3}, "spin_polarisation_at_fermi_level_percent": -6, "with_spin_orbit": {"sizes_of_spin_moments_μB": {"W": 0.3}, "net_spin_moment_μB_per_formula_unit": 0.47}, "without_it_on_the_same_k_points": {"sizes_of_spin_moments_μB": {"W": 0.32}, "net_spin_moment_μB_per_formula_unit": 0.52}, "list_of_orders": [{"order": "parallel spins", "energy_meV_per_magnetic_atom": 0}, {"order": "spins opposed in 2/3 of the W–W pairs at 5.34 Å", "energy_meV_per_magnetic_atom": 3.9}, {"order": "no moments", "energy_meV_per_magnetic_atom": 24}]}, "structure": {"cell": {"a": 5.345, "c": 3.443}, "sites": [["Hf", "2c", "1/3", "2/3", 0], ["W", "1a", 0, 0, 0], ["B", "6k", 0.3298, 0, 0.5]], "relaxed_in": "r²SCAN", "starting_structure": "a calculated one from the Alexandria database"}, "ground_state": {"method": "r²SCAN", "program": "dft", "energy_above_hull_meV_per_atom": 106}, "notes_on_the_results": {"notes": ["By their coarse meshes of k-points, the list's energies can be several meV off.", "The polarisation is averaged over about 0.1 eV, and is negative since it favours the minority spin.", "The magnetic order is undecided, since the lowest states are too close to rank with confidence. One of them has opposed spins and no net moment, and the values are for another. DFT often gives a metal weak moments that the real one lacks, so this one's may not be real.", "This is the lowest state found from six collinear starts. The list's distances and energies, per W, are from rougher runs with fewer k-points, on the structure relaxed from parallel spins. With the two compared states relaxed and with the full k-points, the best other state lies 3.2 meV per W higher."]}}